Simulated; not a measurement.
{"material": "amorphous Ba₂Sc₂O₅ on SiGe₃", "family": "amorphous insulators on silicon, germanium and other cubic channels", "design": {"channel": "SiGe3", "host": "Sc", "guest": "Ba", "share": 0.5, "nitrogen": 0}, "what": "one periodic stack of amorphous Ba₂Sc₂O₅ and SiGe₃(001), with two interfaces", "formula": "Ba26Sc26Ge64O81Si24", "method": "A stack is periodic, with two abrupt interfaces on SiGe₃(001), and has no native oxide, interlayer, hydrogen or fixed charge. The insulator has just enough extra anions to take the electrons of the faces' cut bonds. The channel is an unstrained, ordered cell of eight atoms, and not a random alloy. The insulator was melted and quenched between the faces by the learned potential PET-MAD, with every mass set to 25 u, under restraints that keep the channel whole, its back bonds free of anions, the anions apart and the film unpolarised. Then r²SCAN relaxed it for up to about eight steps at one k-point, with the channel's inner planes held, and lined up the two sides by the potentials at their atoms. The insulator's edges are medians over 6 cells of the glass alone, which PET-MAD quenched and r²SCAN relaxed. They are from PBE0 with 1/ε∞ of exact exchange, in one snapshot of PET-MAD's zero-point and 300 K vibrations. The channel's edges are HSE06's at r²SCAN's lattice, with the valence edge raised as spin–orbit coupling raises r²SCAN's. The code is our DFT code, but for the channel's lattice and spin–orbit shift and the glass's ε∞, which are VASP's.", "check_against_measurements": {"summary": "This method failed its check, against internal photoemission from one group on 12 channels and photoemission from seven groups on silicon. Between channels, a change in the insulator's conduction edge over the channel's valence edge was 0.68 eV off (root mean square), where 0.5 was allowed and predicting no change gives 0.70. A change of insulator was 0.69 eV off for electrons, against 0.64, and 0.87 for holes, against 0.92. Without silica, both were about twice as far off as predicting no change. Against internal photoemission, the conduction edges of insulators other than silica lay 0.5 eV too low on silicon, on average, and 0.5 eV too high on germanium. Barriers for holes were 0.7 eV too high on average, and Al₂O₃'s and HfO₂'s on silicon 0.9 to 2.3 eV too high. Nine of the alloy channels weren't compared, SiGe among them. The channel's gap, which the barrier for electrons subtracts, is unchecked, as are the density, the permittivity and the bonds.", "properties": {}}, "caveats": ["The potential feels no long-range field, and it sets where the ions near the interface end up, and so the interface's dipole. Melting eight pairs again in r²SCAN moved their mean barriers by up to 0.7 eV, and the standard errors leave that out.", "A stack has a gap if r²SCAN gives it over 0.3 eV at its one k-point. The others are averaged in, and the mean is unsound if they are the majority.", "By our own rule, a cell is partly crystallised if its cations' strongest Bragg peak is over half a perfect crystal's. Glassy ones have 0.15 to 0.4 of it, and some lie between.", "The hybrid's gaps of these glasses can miss those of real films by about 2 eV either way. Silica's is 9.9 eV against a measured 8.9 (Afanas'ev and Stesmans, 2000)."], "this_stack": {"electron_barrier_ev": 2.284, "hole_barrier_ev": 1.641, "r2scan_gap_at_one_k_point_ev": 0.058}, "mean_of_all_stacks": {"electron_barrier_ev": 2.012, "hole_barrier_ev": 1.912, "percent_with_a_gap": 70.0}, "partly_crystallised": false, "strongest_bragg_peak_of_the_cations": 0.19, "mean_atom_of_the_channel_faces": {"bonds_to_insulator_anions": 1.938, "bonds_to_insulator_cations": 0.0, "bonds_along_the_face": 0.0, "share_with_under_four_bonds": 0.062}, "largest_force_left_ev_angstrom": 0.458, "quench_ps": 13.8, "structure_from_learned_potential": {"lattice_angstrom": [[11.229, 0.0, 0.0], [0.0, 11.229, 0.0], [0.0, 0.0, 35.69]], "sites_fractional": [["Ge", 0.0333, 0.0237, 0.3926], ["Ge", 0.2355, 0.2517, 0.3928], ["Ge", 0.9891, 0.472, 0.3955], ["Ge", 0.2723, 0.7615, 0.3917], ["Ge", 0.48, 0.9825, 0.3978], ["Ge", 0.7717, 0.2609, 0.3945], ["Ge", 0.521, 0.527, 0.3979], ["Ge", 0.7269, 0.7561, 0.4009], ["Ge", 0.3752, 0.1262, 0.3567], ["Ge", 0.3815, 0.6222, 0.353], ["Ge", 0.8797, 0.1227, 0.3536], ["Ge", 0.8705, 0.629, 0.3607], ["Si", 0.1232, 0.3778, 0.3514], ["Si", 0.1339, 0.8778, 0.3538], ["Si", 0.6301, 0.3812, 0.358], ["Si", 0.6221, 0.8806, 0.3559], ["Si", 0.2529, 0.0025, 0.3155], ["Si", 0.2506, 0.5004, 0.3152], ["Si", 0.7487, 0.9986, 0.3165], ["Si", 0.751, 0.5029, 0.3179], ["Ge", 0.0008, 0.2508, 0.3138], ["Ge", 0.9995, 0.7505, 0.3179], ["Ge", 0.504, 0.2542, 0.3179], ["Ge", 0.5046, 0.7541, 0.315], ["Ge", 0.1264, 0.1236, 0.2753], ["Ge", 0.3736, 0.3764, 0.2753], ["Ge", 0.1264, 0.6236, 0.2753], ["Ge", 0.3736, 0.8764, 0.2753], ["Ge", 0.6264, 0.1236, 0.2753], ["Ge", 0.8736, 0.3764, 0.2753], ["Ge", 0.6264, 0.6236, 0.2753], ["Ge", 0.8736, 0.8764, 0.2753], ["Ge", 0.0014, 0.9986, 0.2351], ["Ge", 0.2486, 0.2514, 0.2351], ["Ge", 0.0014, 0.4986, 0.2351], ["Ge", 0.2486, 0.7514, 0.2351], ["Ge", 0.5014, 0.9986, 0.2351], ["Ge", 0.7486, 0.2514, 0.2351], ["Ge", 0.5014, 0.4986, 0.2351], ["Ge", 0.7486, 0.7514, 0.2351], ["Ge", 0.3736, 0.1236, 0.1958], ["Ge", 0.3736, 0.6236, 0.1958], ["Ge", 0.8736, 0.1236, 0.1958], ["Ge", 0.8736, 0.6236, 0.1958], ["Si", 0.1264, 0.3764, 0.1958], ["Si", 0.1264, 0.8764, 0.1958], ["Si", 0.6264, 0.3764, 0.1958], ["Si", 0.6264, 0.8764, 0.1958], ["Si", 0.2486, 0.9986, 0.1573], ["Si", 0.2486, 0.4986, 0.1573], ["Si", 0.7486, 0.9986, 0.1573], ["Si", 0.7486, 0.4986, 0.1573], ["Ge", 0.0014, 0.2514, 0.1573], ["Ge", 0.0014, 0.7514, 0.1573], ["Ge", 0.5014, 0.2514, 0.1573], ["Ge", 0.5014, 0.7514, 0.1573], ["Ge", 0.1264, 0.1236, 0.118], ["Ge", 0.3736, 0.3764, 0.118], ["Ge", 0.1264, 0.6236, 0.118], ["Ge", 0.3736, 0.8764, 0.118], ["Ge", 0.6264, 0.1236, 0.118], ["Ge", 0.8736, 0.3764, 0.118], ["Ge", 0.6264, 0.6236, 0.118], ["Ge", 0.8736, 0.8764, 0.118], ["Ge", 0.9968, 0.0025, 0.0768], ["Ge", 0.2503, 0.2552, 0.0762], ["Ge", 0.0018, 0.5, 0.0777], ["Ge", 0.2492, 0.7548, 0.077], ["Ge", 0.4992, 0.9988, 0.0766], ["Ge", 0.7494, 0.2528, 0.0776], ["Ge", 0.4976, 0.4988, 0.0776], ["Ge", 0.7531, 0.7529, 0.0776], ["Ge", 0.3701, 0.122, 0.0367], ["Ge", 0.3746, 0.626, 0.0377], ["Ge", 0.8745, 0.1338, 0.0363], ["Ge", 0.8869, 0.634, 0.0386], ["Si", 0.1354, 0.3932, 0.0372], ["Si", 0.1211, 0.879, 0.0386], ["Si", 0.626, 0.3779, 0.0398], ["Si", 0.636, 0.8828, 0.0386], ["Si", 0.2218, 0.0198, 0.9995], ["Si", 0.2307, 0.5378, 0.9957], ["Si", 0.7326, 0.0264, 0.9983], ["Si", 0.7458, 0.5146, 0.0062], ["Ge", 0.0246, 0.2542, 0.999], ["Ge", 0.0123, 0.753, 0.9936], ["Ge", 0.5152, 0.2358, 0.9993], ["Ge", 0.5344, 0.7288, 0.0024], ["O", 0.9523, 0.3695, 0.8663], ["Ba", 0.5343, 0.1912, 0.4876], ["O", 0.3766, 0.8519, 0.8591], ["O", 0.0921, 0.2017, 0.6177], ["O", 0.7319, 0.1836, 0.4356], ["O", 0.1268, 0.1277, 0.9894], ["O", 0.6767, 0.1455, 0.8395], ["Ba", 0.2802, 0.5199, 0.5669], ["Sc", 0.7677, 0.8006, 0.6778], ["O", 0.6428, 0.9198, 0.8811], ["Ba", 0.587, 0.119, 0.9071], ["Ba", 0.2602, 0.6983, 0.8026], ["Sc", 0.29, 0.3025, 0.8038], ["O", 0.061, 0.5009, 0.4385], ["O", 0.877, 0.3687, 0.4135], ["Sc", 0.8432, 0.0854, 0.7461], ["Ba", 0.8621, 0.7775, 0.7749], ["Sc", 0.0371, 0.0705, 0.8257], ["O", 0.0945, 0.443, 0.6205], ["O", 0.7498, 0.2963, 0.9058], ["Ba", 0.8841, 0.4057, 0.4916], ["O", 0.7602, 0.9466, 0.7216], ["Ba", 0.2139, 0.9678, 0.7323], ["O", 0.788, 0.6151, 0.4824], ["O", 0.6684, 0.3925, 0.6263], ["Sc", 0.8279, 0.0443, 0.4601], ["Ba", 0.3989, 0.7713, 0.6504], ["Sc", 0.8847, 0.403, 0.9209], ["O", 0.3316, 0.3548, 0.6683], ["O", 0.8961, 0.0987, 0.8621], ["Sc", 0.3805, 0.1902, 0.6977], ["O", 0.3611, 0.1639, 0.8375], ["O", 0.8701, 0.0222, 0.5835], ["Sc", 0.7542, 0.9753, 0.8384], ["O", 0.8888, 0.0012, 0.794], ["O", 0.7146, 0.6718, 0.7157], ["Ba", 0.2802, 0.3246, 0.91], ["O", 0.575, 0.4095, 0.7], ["Sc", 0.6192, 0.5733, 0.4801], ["O", 0.2934, 0.4922, 0.9585], ["O", 0.757, 0.1246, 0.6589], ["O", 0.4991, 0.5727, 0.6506], ["Ba", 0.9811, 0.5599, 0.6711], ["Ba", 0.3068, 0.7704, 0.9268], ["O", 0.6111, 0.6439, 0.8703], ["Sc", 0.4883, 0.3882, 0.6419], ["Ba", 0.3988, 0.862, 0.4904], ["O", 0.7698, 0.8401, 0.4402], ["Sc", 0.0261, 0.3205, 0.5843], ["O", 0.7185, 0.8053, 0.5614], ["Ba", 0.5893, 0.6361, 0.5782], ["O", 0.7929, 0.9753, 0.9613], ["O", 0.2685, 0.3215, 0.4357], ["Sc", 0.7482, 0.8066, 0.5057], ["O", 0.0073, 0.2933, 0.9512], ["O", 0.5058, 0.7636, 0.9556], ["O", 0.1332, 0.138, 0.4097], ["O", 0.7346, 0.9994, 0.5039], ["Sc", 0.7051, 0.2885, 0.6758], ["Sc", 0.6738, 0.5482, 0.6716], ["O", 0.6075, 0.8926, 0.6626], ["O", 0.452, 0.3919, 0.7924], ["Ba", 0.9955, 0.7354, 0.456], ["O", 0.374, 0.8674, 0.4115], ["O", 0.0078, 0.1136, 0.727], ["O", 0.1859, 0.4562, 0.8037], ["O", 0.3796, 0.7285, 0.5862], ["Ba", 0.155, 0.1721, 0.4862], ["O", 0.6379, 0.4422, 0.522], ["O", 0.7588, 0.6654, 0.6385], ["O", 0.8052, 0.7815, 0.8422], ["Ba", 0.5354, 0.1556, 0.7859], ["Sc", 0.8242, 0.1271, 0.5419], ["O", 0.7059, 0.1938, 0.7319], ["Sc", 0.0794, 0.2621, 0.7479], ["O", 0.1423, 0.0385, 0.8733], ["Ba", 0.3131, 0.1751, 0.5804], ["O", 0.9842, 0.9738, 0.4364], ["Ba", 0.9943, 0.0581, 0.9251], ["O", 0.9304, 0.3199, 0.7763], ["Ba", 0.9246, 0.7986, 0.5824], ["Ba", 0.9676, 0.0479, 0.6526], ["O", 0.528, 0.1967, 0.6633], ["Ba", 0.7409, 0.4329, 0.7586], ["Sc", 0.6266, 0.0491, 0.6918], ["O", 0.2303, 0.6912, 0.4336], ["O", 0.4715, 0.2769, 0.9539], ["Sc", 0.7893, 0.5971, 0.8512], ["O", 0.0945, 0.377, 0.705], ["O", 0.5138, 0.0201, 0.4434], ["O", 0.5703, 0.7204, 0.5025], ["O", 0.8331, 0.5655, 0.9039], ["O", 0.2348, 0.1299, 0.6766], ["O", 0.6474, 0.1779, 0.5535], ["O", 0.2636, 0.9585, 0.9617], ["Ba", 0.7394, 0.773, 0.9258], ["O", 0.9234, 0.8102, 0.5142], ["O", 0.2898, 0.2488, 0.7492], ["Sc", 0.1638, 0.3067, 0.6593], ["O", 0.8112, 0.4314, 0.6879], ["Sc", 0.7982, 0.2677, 0.8536], ["O", 0.4842, 0.6664, 0.8054], ["O", 0.9097, 0.5673, 0.8066], ["O", 0.2445, 0.5379, 0.5003], ["O", 0.1775, 0.9482, 0.8026], ["Sc", 0.0124, 0.4213, 0.8152], ["Sc", 0.5204, 0.5028, 0.8324], ["O", 0.3099, 0.7469, 0.7352], ["O", 0.6957, 0.4367, 0.834], ["Sc", 0.6576, 0.3433, 0.57], ["O", 0.6171, 0.9101, 0.804], ["O", 0.1405, 0.6469, 0.9851], ["O", 0.1484, 0.3054, 0.5463], ["O", 0.3475, 0.0827, 0.518], ["O", 0.4238, 0.4463, 0.8753], ["O", 0.8034, 0.4415, 0.9726], ["O", 0.9175, 0.1575, 0.494], ["O", 0.94, 0.8188, 0.6686], ["O", 0.4621, 0.0399, 0.7223], ["O", 0.4615, 0.499, 0.443], ["Sc", 0.2566, 0.5105, 0.4502], ["Ba", 0.5848, 0.4786, 0.9247], ["Sc", 0.2844, 0.0025, 0.8439], ["Sc", 0.5513, 0.7988, 0.8453], ["O", 0.6483, 0.6137, 0.9898], ["Ba", 0.5352, 0.8078, 0.7458], ["Ba", 0.3698, 0.4851, 0.729], ["O", 0.1185, 0.2161, 0.806], ["O", 0.6256, 0.1197, 0.9868], ["Ba", 0.646, 0.9908, 0.5966], ["O", 0.6278, 0.6358, 0.4171], ["O", 0.4603, 0.3653, 0.5861], ["O", 0.8546, 0.3087, 0.5609]]}, "structure_after_r2scan": {"lattice_angstrom": [[11.229, 0.0, 0.0], [0.0, 11.229, 0.0], [0.0, 0.0, 35.69]], "sites_fractional": [["Ge", 0.0231, 0.0192, 0.3913], ["Ge", 0.2306, 0.2465, 0.393], ["Ge", 0.9916, 0.47, 0.3945], ["Ge", 0.2678, 0.7649, 0.3911], ["Ge", 0.4821, 0.9746, 0.395], ["Ge", 0.769, 0.2623, 0.3931], ["Ge", 0.5119, 0.5265, 0.3937], ["Ge", 0.7194, 0.7497, 0.3989], ["Ge", 0.3741, 0.1246, 0.3565], ["Ge", 0.3732, 0.6248, 0.3513], ["Ge", 0.8731, 0.1211, 0.3525], ["Ge", 0.8704, 0.6269, 0.3605], ["Si", 0.1248, 0.3757, 0.3506], ["Si", 0.1302, 0.8787, 0.3531], ["Si", 0.6284, 0.3816, 0.3568], ["Si", 0.6217, 0.8752, 0.3529], ["Si", 0.2519, 0.0024, 0.3153], ["Si", 0.2486, 0.4991, 0.314], ["Si", 0.7469, 0.9968, 0.315], ["Si", 0.7513, 0.5025, 0.3173], ["Ge", 0.9993, 0.2491, 0.3138], ["Ge", 0.9987, 0.7493, 0.3174], ["Ge", 0.5029, 0.2529, 0.3173], ["Ge", 0.5021, 0.7511, 0.3137], ["Ge", 0.1264, 0.1236, 0.2753], ["Ge", 0.3736, 0.3764, 0.2753], ["Ge", 0.1264, 0.6236, 0.2753], ["Ge", 0.3736, 0.8764, 0.2753], ["Ge", 0.6264, 0.1236, 0.2753], ["Ge", 0.8736, 0.3764, 0.2753], ["Ge", 0.6264, 0.6236, 0.2753], ["Ge", 0.8736, 0.8764, 0.2753], ["Ge", 0.0014, 0.9986, 0.2351], ["Ge", 0.2486, 0.2514, 0.2351], ["Ge", 0.0014, 0.4986, 0.2351], ["Ge", 0.2486, 0.7514, 0.2351], ["Ge", 0.5014, 0.9986, 0.2351], ["Ge", 0.7486, 0.2514, 0.2351], ["Ge", 0.5014, 0.4986, 0.2351], ["Ge", 0.7486, 0.7514, 0.2351], ["Ge", 0.3736, 0.1236, 0.1958], ["Ge", 0.3736, 0.6236, 0.1958], ["Ge", 0.8736, 0.1236, 0.1958], ["Ge", 0.8736, 0.6236, 0.1958], ["Si", 0.1264, 0.3764, 0.1958], ["Si", 0.1264, 0.8764, 0.1958], ["Si", 0.6264, 0.3764, 0.1958], ["Si", 0.6264, 0.8764, 0.1958], ["Si", 0.2486, 0.9986, 0.1573], ["Si", 0.2486, 0.4986, 0.1573], ["Si", 0.7486, 0.9986, 0.1573], ["Si", 0.7486, 0.4986, 0.1573], ["Ge", 0.0014, 0.2514, 0.1573], ["Ge", 0.0014, 0.7514, 0.1573], ["Ge", 0.5014, 0.2514, 0.1573], ["Ge", 0.5014, 0.7514, 0.1573], ["Ge", 0.1264, 0.1236, 0.118], ["Ge", 0.3736, 0.3764, 0.118], ["Ge", 0.1264, 0.6236, 0.118], ["Ge", 0.3736, 0.8764, 0.118], ["Ge", 0.6264, 0.1236, 0.118], ["Ge", 0.8736, 0.3764, 0.118], ["Ge", 0.6264, 0.6236, 0.118], ["Ge", 0.8736, 0.8764, 0.118], ["Ge", 0.9958, 0.0029, 0.0765], ["Ge", 0.2508, 0.2522, 0.0764], ["Ge", 0.0058, 0.4948, 0.0776], ["Ge", 0.2508, 0.7525, 0.077], ["Ge", 0.4999, 0.996, 0.0769], ["Ge", 0.7508, 0.2497, 0.0767], ["Ge", 0.4978, 0.4973, 0.0778], ["Ge", 0.7522, 0.7515, 0.0779], ["Ge", 0.3666, 0.1153, 0.0369], ["Ge", 0.3736, 0.6234, 0.037], ["Ge", 0.872, 0.127, 0.0334], ["Ge", 0.8739, 0.6184, 0.0395], ["Si", 0.1342, 0.3841, 0.0355], ["Si", 0.1273, 0.8848, 0.0388], ["Si", 0.6214, 0.3725, 0.0393], ["Si", 0.6328, 0.877, 0.0382], ["Si", 0.2238, 0.0177, 0.9959], ["Si", 0.2299, 0.5314, 0.9961], ["Si", 0.7251, 0.0163, 0.9967], ["Si", 0.7345, 0.5054, 0.0035], ["Ge", 0.0235, 0.2457, 0.9961], ["Ge", 0.0159, 0.7393, 0.0034], ["Ge", 0.51, 0.2275, 0.9999], ["Ge", 0.5311, 0.7267, 0.0009], ["O", 0.9151, 0.3343, 0.8632], ["Ba", 0.5062, 0.1655, 0.486], ["O", 0.3377, 0.8184, 0.8565], ["O", 0.0712, 0.1765, 0.6084], ["O", 0.7307, 0.1967, 0.4359], ["O", 0.1301, 0.1248, 0.9837], ["O", 0.6305, 0.1182, 0.8404], ["Ba", 0.2559, 0.4989, 0.5639], ["Sc", 0.7295, 0.7716, 0.6755], ["O", 0.6056, 0.8895, 0.879], ["Ba", 0.5564, 0.0845, 0.9095], ["Ba", 0.2236, 0.6622, 0.8011], ["Sc", 0.2452, 0.2668, 0.8001], ["O", 0.0624, 0.4967, 0.4375], ["O", 0.8883, 0.3571, 0.409], ["Sc", 0.8023, 0.0507, 0.7415], ["Ba", 0.8334, 0.7469, 0.7719], ["Sc", 0.9937, 0.039, 0.8216], ["O", 0.0654, 0.4183, 0.6165], ["O", 0.7242, 0.27, 0.9068], ["Ba", 0.865, 0.3762, 0.4876], ["O", 0.7162, 0.9083, 0.7202], ["Ba", 0.179, 0.9346, 0.7298], ["O", 0.777, 0.5677, 0.466], ["O", 0.6348, 0.3572, 0.6236], ["Sc", 0.8052, 0.0365, 0.4563], ["Ba", 0.3691, 0.7443, 0.6457], ["Sc", 0.8607, 0.3832, 0.917], ["O", 0.2992, 0.3217, 0.6636], ["O", 0.8521, 0.0707, 0.8582], ["Sc", 0.3418, 0.1572, 0.6934], ["O", 0.3121, 0.1264, 0.8318], ["O", 0.8398, 0.0063, 0.5816], ["Sc", 0.7099, 0.9499, 0.835], ["O", 0.8432, 0.9723, 0.7907], ["O", 0.6799, 0.6378, 0.7123], ["Ba", 0.2561, 0.3059, 0.9151], ["O", 0.5342, 0.3785, 0.6952], ["Sc", 0.6098, 0.5529, 0.4758], ["O", 0.2876, 0.4939, 0.9571], ["O", 0.7249, 0.0892, 0.6593], ["O", 0.467, 0.5443, 0.6438], ["Ba", 0.9437, 0.5229, 0.6687], ["Ba", 0.2998, 0.7551, 0.9262], ["O", 0.5754, 0.6124, 0.8692], ["Sc", 0.4548, 0.3621, 0.6376], ["Ba", 0.3659, 0.8099, 0.496], ["O", 0.7607, 0.831, 0.4384], ["Sc", 0.0018, 0.3023, 0.5783], ["O", 0.6749, 0.8072, 0.5616], ["Ba", 0.5646, 0.6204, 0.5747], ["O", 0.7751, 0.9604, 0.9586], ["O", 0.2622, 0.3137, 0.436], ["Sc", 0.7131, 0.8124, 0.5073], ["O", 0.999, 0.2891, 0.9489], ["O", 0.5007, 0.7626, 0.9546], ["O", 0.1241, 0.134, 0.4072], ["O", 0.71, 0.9931, 0.5003], ["Sc", 0.6653, 0.2537, 0.6738], ["Sc", 0.6397, 0.5164, 0.6682], ["O", 0.5698, 0.8596, 0.6601], ["O", 0.4088, 0.3588, 0.7914], ["Ba", 0.9683, 0.7174, 0.4573], ["O", 0.3713, 0.8687, 0.411], ["O", 0.9695, 0.0766, 0.7238], ["O", 0.1461, 0.4251, 0.7999], ["O", 0.3556, 0.7147, 0.5785], ["Ba", 0.1314, 0.1469, 0.4835], ["O", 0.6231, 0.4345, 0.5202], ["O", 0.7265, 0.6344, 0.6352], ["O", 0.7595, 0.7491, 0.8372], ["Ba", 0.4933, 0.1211, 0.7848], ["Sc", 0.7983, 0.1085, 0.5397], ["O", 0.6614, 0.1582, 0.7296], ["Sc", 0.04, 0.228, 0.7425], ["O", 0.0954, 0.0055, 0.8699], ["Ba", 0.2869, 0.1541, 0.5761], ["O", 0.9697, 0.9687, 0.4344], ["Ba", 0.9543, 0.0669, 0.9198], ["O", 0.8939, 0.2948, 0.7691], ["Ba", 0.8792, 0.7766, 0.5855], ["Ba", 0.9416, 0.029, 0.649], ["O", 0.4931, 0.1574, 0.6596], ["Ba", 0.7021, 0.4013, 0.7559], ["Sc", 0.5846, 0.0148, 0.6913], ["O", 0.2226, 0.6902, 0.4314], ["O", 0.4544, 0.2618, 0.9554], ["Sc", 0.7513, 0.5663, 0.8472], ["O", 0.0549, 0.3391, 0.6983], ["O", 0.5434, 0.0164, 0.4365], ["O", 0.5648, 0.704, 0.4987], ["O", 0.8073, 0.5416, 0.8991], ["O", 0.1964, 0.0988, 0.6712], ["O", 0.6205, 0.1624, 0.5496], ["O", 0.275, 0.9539, 0.9597], ["Ba", 0.7199, 0.7532, 0.9201], ["O", 0.8817, 0.7743, 0.5157], ["O", 0.2478, 0.2174, 0.7446], ["Sc", 0.1327, 0.2762, 0.6534], ["O", 0.7719, 0.3973, 0.6851], ["Sc", 0.7534, 0.2413, 0.8531], ["O", 0.4499, 0.632, 0.8038], ["O", 0.87, 0.5329, 0.8035], ["O", 0.2638, 0.5633, 0.4976], ["O", 0.1309, 0.9149, 0.7996], ["Sc", 0.9747, 0.3843, 0.8109], ["Sc", 0.4823, 0.4674, 0.8314], ["O", 0.2733, 0.7119, 0.733], ["O", 0.658, 0.4023, 0.8327], ["Sc", 0.6352, 0.3259, 0.5666], ["O", 0.5704, 0.8846, 0.8021], ["O", 0.1344, 0.6404, 0.987], ["O", 0.1214, 0.3025, 0.5386], ["O", 0.3203, 0.0524, 0.5138], ["O", 0.3947, 0.4135, 0.8762], ["O", 0.7909, 0.4337, 0.9697], ["O", 0.8998, 0.1331, 0.4926], ["O", 0.8992, 0.8001, 0.6633], ["O", 0.4193, 0.0067, 0.7192], ["O", 0.4534, 0.4925, 0.4383], ["Sc", 0.2546, 0.5099, 0.4491], ["Ba", 0.5599, 0.4572, 0.9241], ["Sc", 0.2387, 0.9673, 0.8413], ["Sc", 0.5149, 0.766, 0.8428], ["O", 0.6419, 0.6094, 0.988], ["Ba", 0.4986, 0.7715, 0.7442], ["Ba", 0.332, 0.4496, 0.7272], ["O", 0.0722, 0.1877, 0.8016], ["O", 0.6198, 0.1125, 0.9867], ["Ba", 0.6125, 0.9926, 0.5992], ["O", 0.6075, 0.6424, 0.4119], ["O", 0.4287, 0.3412, 0.5814], ["O", 0.8281, 0.2893, 0.5578]]}, "definitions": "The barrier for holes is the channel's valence edge less the insulator's, and that for electrons is the insulator's conduction edge less the channel's. By our own rule, the glass's valence edge passes over one filled level for every 20 anions, which in oxides usually puts it 0.2 to 0.7 eV under the highest, and with nitrogen can put it further. Its conduction edge passes over up to as many empty levels that are spread over fewer than ten atoms.", "run_times": ["r²SCAN and HSE06 on the channel's crystal in our DFT code (8 atoms): 227 s on 16 vCPUs (AMD EPYC).", "melt, quench and vibrations of the glass with PET-MAD, 6 runs (99 atoms): 822 to 1,920 s each on 4 vCPUs (AMD EPYC, Intel Xeon).", "r²SCAN relaxation of the glass in our DFT code, 6 runs (99 atoms): 348 to 1,163 s each on 16 vCPUs (Intel Xeon).", "levels of the glass in our DFT code, once with HSE06 and twice with dielectric-dependent PBE0, 6 runs (99 atoms): 363 to 711 s each on 16 vCPUs (AMD EPYC, Intel Xeon).", "melt and quench of the insulator on the channel with PET-MAD, 10 runs (221 atoms): 769 to 3,725 s each on 16 vCPUs (AMD EPYC).", "r²SCAN relaxation of the stack in our DFT code, 10 runs (221 atoms): 287 to 853 s each on 16 vCPUs (AMD EPYC, Intel Xeon)."]}